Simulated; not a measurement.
{"formula": "Ni8Si2P", "space_group": "Immm", "property": "orbital make-up of the electronic states", "method": {"name": "r²SCAN, with Löwdin's projections of the states", "program": "our DFT code", "known_error": "In our tests on 61 crystals, our DFT code and VASP agreed within 0.05 eV on a centre and 1 point on a share nine times in ten, but another choice of orbitals often changes a share by 10 to 60% of itself, and typically moves a centre by 0.1 eV, or by 0.3 for an early metal's d and 0.7 for a metal's p."}, "notes": ["Our DFT code projects the states on free atoms' orbitals, made orthogonal by Löwdin's method, and our own script averages over energy, so counts and shares are approximate.", "A shell's centre is the mean energy of the middle 80% of its filled states, over all its element's atoms, and its marks are the means around their 10% and 90% points. Its count includes its share of the bonds, so a formally empty shell has one too.", "Energies are from the Fermi level, and states are counted down to −12 eV, or −17 for Si 3p and P 3p. A shell may have gaps between its marks, so its centre is a mean and needn't be a level. Weight in a distant band can pull a mark far out, and the centre too.", "Densities of states are of both spins, and are converged to about 5%, except beside narrow peaks and in dips. Those at the Fermi level are averaged over about 0.1 eV, so beside a steep edge they take in its tail.", "The rest of the states lies in shells that aren't named, such as most elements' outer s, or in no orbital, as between the atoms. Most metals' empty p shells aren't projected on, so their neighbours' counts and shares take in part of that weight."], "values": {"filled_shells": {"Ni 3d": {"electrons_per_atom": 8.9, "centre_eV": -2.23, "lower_mark_eV": -4.4, "upper_mark_eV": -0.8}, "Si 3p": {"electrons_per_atom": 3.2, "centre_eV": -4.91, "lower_mark_eV": -7.3, "upper_mark_eV": -1.8}, "P 3p": {"electrons_per_atom": 3.7, "centre_eV": -6.03, "lower_mark_eV": -7.9, "upper_mark_eV": -2.6}}, "states_at_the_fermi_level_per_eV_per_atom": 0.47, "mean_states_per_eV_per_atom_in_ranges_from_the_fermi_level": {"−1.5 to 0 eV": 1.43, "−0.3 to 0 eV": 0.49, "0 to 0.3 eV": 0.52, "0 to 1.5 eV": 0.37}, "shares_at_the_fermi_level_percent": {"Ni 3d": 77, "P 3p": 7, "Si 3p": 7, "the rest": 9}, "states_at_the_fermi_level_per_eV_per_atom_of_its_element": {"Ni 3d": 0.5, "Si 3p": 0.17, "P 3p": 0.38}}, "structure": {"cell": {"a": 3.627, "b": 6.343, "c": 10.289}, "sites": [["Ni", "4g", 0, 0.3112, 0], ["Ni", "4i", 0, 0, 0.137], ["Ni", "8l", 0, 0.2264, 0.3394], ["Si", "4j", 0.5, 0, 0.3111], ["P", "2b", 0, 0.5, 0.5]], "relaxed_in": "r²SCAN", "starting_structure": "a calculated one from the Alexandria database"}, "ground_state": {"method": "r²SCAN", "program": "our DFT code", "energy_above_hull_meV_per_atom": 91, "magnetic_order": "none"}, "notes_on_the_results": {"notes": ["Within 1.5 eV of the Fermi level the density of states, per eV and atom and averaged over about 0.1 eV, is highest (2.38) at the lower end of that range. Within 1.5 eV of the Fermi level it is lowest (0.28) at the upper end of that range.", "The remaining notes are on the crystal's structure and ground state.", "Another structure of this formula, one from Alexandria in space group C2/m, lies 50 meV per atom below the crystal."]}, "run_times": {"this_property": ["Our DFT code, r²SCAN single point with density of states (11 atoms, 11×11×11 k-mesh, 21×21×21 k-mesh for the density of states): 2.1 min on 16 vCPUs (Intel Xeon)."]}}